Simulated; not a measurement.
{"material": "amorphous Cu₆₁Ni₁₈Ta₁₃Zr₈", "family": "amorphous metals", "design": {"base": "Cu", "second": "Zr", "second_percent": 8, "third": "Ta", "third_percent": 13, "fourth": "Ni", "fourth_percent": 18}, "nominal_atomic_percent": {"Cu": 61.0, "Ni": 18.0, "Ta": 13.0, "Zr": 8.0}, "method": "One cell of this glass, which learned potentials quenched from the melt and DFT then relaxed. One cell's values scatter about the glass's. So fast a quench leaves more disorder than a real glass has, and the composition may really crystallise or unmix. VASP then calculated the cells in r²SCAN at one k-point, without spin. A cell counts as relaxed if no force is over 0.15 eV/Å. For the moduli, our DFT code relaxed the atoms of this cell further, to a tolerance of 0.01 eV/Å, in r²SCAN at one k-point, at VASP's volume and with spin treated as in VASP. No atom moved by more than 0.02 Å. Our DFT code then relaxed the atoms again under each of six strains, at ±1%. A cell gives no moduli if an atom then moves by over 0.15 Å. One k-point is coarse for a metal, so a finer mesh could move the moduli either way. The moduli are Voigt's averages, an upper bound. Neighbours are counted within the mean of their solid-angle shells, and their means are over the atoms. The mean bond length averages each kind of bond's median. The formation energy is from the elements' crystals and molecules, whose runs had their own cutoff and k-meshes, with no correction.", "check_against_measurements": {"summary": "Against measurements on amorphous metals, this method's mean error, and its root-mean-square error in a change, were: density 3% high and 9% (31 cases); Young's modulus 9% low and 17% (58 cases, and 2 with no value). Over amorphous materials of all sorts, they were 1% high and 2% for 50 bond lengths, and 1% high and 13% for 53 coordination numbers. No formation energy or thermal conductivity was compared. Magnetisations were compared almost only for alloys rich in Fe, Co and Ni. The spins start parallel, so a dilute alloy can keep a moment here and really be no ferromagnet, as Co₄₅Y₅₅ did, with 0.12 T. Moduli for which DFT relaxed the atoms under strain, as here, weren't compared with measurements. In those that were, a learned potential proposed how the atoms shift, which relaxes them less fully, and so gives stiffer values. So this record's method is probably further below measured moduli, on average, than that comparison shows.", "properties": {"density": {"bar": "missed, with an error in a change of 9%, against a bar of 5.5% and 80% for predicting no change", "least_change_taken_as_resolved": "10%"}, "Young's modulus": {"bar": "unchecked", "least_change_taken_as_resolved": "22%"}}}, "atoms_in_the_cell": {"Cu": 61, "Ni": 18, "Ta": 13, "Zr": 8}, "density_g_per_cm3": 10.11, "youngs_modulus_gpa": 108.84, "mean_coordination": 12.02, "mean_bond_length_angstrom": 2.643, "formation_energy_ev_per_atom": 0.006, "bulk_modulus_gpa": 166.259, "shear_modulus_gpa": 39.126, "failures": [], "structure_from_the_learned_potential": {"cubic_cell_side_angstrom": 10.956, "positions_angstrom": {"Cu": [[2.119, 10.487, 6.443], [4.255, 8.968, 10.572], [8.266, 3.404, 8.756], [3.467, 4.525, 0.969], [2.579, 10.428, 4.085], [6.725, 0.505, 5.001], [2.46, 5.536, 5.616], [9.158, 5.899, 9.025], [1.108, 8.269, 7.408], [7.741, 6.927, 2.842], [5.928, 7.72, 5.6], [2.206, 5.166, 9.889], [9.761, 8.178, 3.432], [6.034, 7.283, 10.458], [9.378, 4.995, 6.848], [9.617, 4.429, 4.464], [6.108, 5.571, 1.248], [8.246, 9.182, 1.891], [7.174, 6.089, 7.412], [9.839, 1.174, 8.663], [8.258, 6.553, 5.18], [9.078, 4.626, 0.166], [9.539, 7.576, 7.379], [5.516, 10.445, 8.6], [0.584, 5.982, 7.976], [7.615, 1.241, 10.009], [2.741, 3.285, 3.163], [7.6, 4.591, 2.915], [2.535, 2.1, 5.433], [8.839, 0.285, 6.085], [6.964, 2.157, 2.979], [9.514, 2.586, 6.625], [4.996, 2.065, 6.38], [8.926, 2.065, 4.285], [3.752, 2.217, 1.233], [7.304, 3.201, 0.731], [7.69, 8.033, 8.902], [3.346, 1.003, 7.833], [0.64, 3.894, 6.052], [9.609, 2.225, 10.932], [6.994, 5.179, 9.867], [7.021, 9.559, 6.799], [9.126, 8.946, 5.561], [0.622, 9.073, 5.075], [5.841, 1.312, 0.769], [9.327, 3.239, 2.187], [4.59, 5.595, 9.296], [5.208, 3.782, 2.619], [2.781, 2.78, 9.959], [5.933, 3.922, 7.965], [1.222, 5.091, 3.643], [5.209, 3.617, 10.609], [4.683, 10.39, 6.227], [0.388, 2.933, 3.615], [6.431, 10.673, 2.607], [4.858, 5.747, 6.516], [2.918, 6.639, 7.861], [4.276, 3.981, 4.919], [7.217, 8.986, 4.145], [8.951, 10.674, 3.619], [8.54, 10.16, 8.649]], "Ni": [[4.192, 10.576, 1.65], [4.756, 9.363, 3.891], [10.407, 1.164, 2.24], [3.256, 9.304, 8.289], [0.082, 8.068, 1.06], [0.986, 1.66, 7.395], [1.702, 6.21, 1.384], [1.716, 9.98, 0.335], [5.863, 5.89, 4.084], [5.296, 1.866, 9.075], [10.941, 6.037, 10.612], [10.405, 8.307, 9.498], [0.903, 1.315, 10.588], [8.17, 0.76, 1.412], [10.585, 10.142, 7.139], [3.911, 6.764, 0.501], [1.115, 7.45, 3.404], [0.479, 9.845, 2.714]], "Ta": [[5.197, 7.898, 8.103], [8.573, 7.298, 0.24], [1.861, 7.697, 10.089], [3.669, 0.404, 10.301], [6.749, 9.905, 10.876], [1.163, 10.495, 8.905], [3.68, 6.04, 3.09], [10.928, 6.551, 5.415], [7.144, 1.329, 7.533], [10.169, 5.923, 2.244], [5.629, 8.123, 1.933], [2.746, 8.62, 2.092], [1.788, 0.836, 2.009]], "Zr": [[7.016, 3.827, 5.474], [3.188, 8.068, 5.519], [3.12, 3.776, 7.548], [0.235, 0.75, 4.95], [9.988, 10.367, 0.182], [0.875, 3.648, 0.982], [0.021, 3.611, 8.905], [4.528, 1.26, 3.777]]}}, "structure_relaxed_by_dft": {"cubic_cell_side_angstrom": 10.96, "positions_angstrom": {"Cu": [[2.204, 10.463, 6.426], [4.214, 9.002, 10.656], [8.274, 3.412, 8.805], [3.515, 4.547, 0.972], [2.552, 10.464, 4.056], [6.73, 0.531, 4.998], [2.462, 5.523, 5.578], [9.136, 5.913, 9.025], [1.184, 8.266, 7.395], [7.703, 6.942, 2.855], [5.94, 7.706, 5.605], [2.184, 5.201, 9.905], [9.79, 8.152, 3.41], [5.991, 7.302, 10.46], [9.358, 4.967, 6.862], [9.638, 4.419, 4.481], [6.117, 5.589, 1.251], [8.281, 9.178, 1.899], [7.164, 6.136, 7.383], [9.87, 1.144, 8.67], [8.268, 6.515, 5.15], [9.082, 4.601, 0.159], [9.478, 7.574, 7.367], [5.595, 10.446, 8.636], [0.531, 6.04, 8.039], [7.64, 1.241, 10.018], [2.753, 3.329, 3.125], [7.622, 4.601, 2.914], [2.494, 2.129, 5.4], [8.829, 0.226, 6.111], [6.998, 2.153, 2.98], [9.509, 2.559, 6.662], [5.011, 2.07, 6.35], [8.937, 2.058, 4.326], [3.713, 2.221, 1.215], [7.33, 3.178, 0.741], [7.655, 8.044, 8.903], [3.354, 1.02, 7.788], [0.632, 3.888, 6.08], [9.672, 2.183, 0.004], [6.983, 5.209, 9.857], [7.067, 9.523, 6.807], [9.132, 8.891, 5.494], [0.673, 9.036, 5.076], [5.832, 1.312, 0.722], [9.381, 3.258, 2.2], [4.562, 5.584, 9.322], [5.24, 3.786, 2.624], [2.832, 2.875, 9.953], [5.963, 3.931, 7.966], [1.19, 5.058, 3.635], [5.239, 3.605, 10.624], [4.75, 10.354, 6.226], [0.409, 2.88, 3.637], [6.422, 10.687, 2.575], [4.862, 5.739, 6.507], [2.898, 6.622, 7.861], [4.278, 3.973, 4.903], [7.169, 9.013, 4.151], [8.903, 10.668, 3.654], [8.526, 10.173, 8.702]], "Ni": [[4.125, 10.649, 1.65], [4.727, 9.393, 3.868], [10.334, 1.123, 2.345], [3.299, 9.409, 8.398], [0.074, 8.076, 1.045], [1.03, 1.703, 7.444], [1.669, 6.171, 1.379], [1.814, 10.053, 0.254], [5.849, 5.86, 4.101], [5.307, 1.885, 9.064], [10.907, 6.048, 10.632], [10.394, 8.3, 9.472], [1.016, 1.361, 10.449], [8.168, 0.732, 1.384], [10.508, 9.966, 7.155], [3.863, 6.791, 0.533], [1.147, 7.396, 3.411], [0.461, 9.835, 2.741]], "Ta": [[5.162, 7.882, 8.092], [8.545, 7.288, 0.23], [1.816, 7.725, 10.133], [3.652, 0.452, 10.244], [6.77, 9.856, 10.893], [1.107, 10.489, 8.838], [3.698, 6.107, 3.043], [10.924, 6.544, 5.464], [7.164, 1.363, 7.536], [10.136, 5.934, 2.26], [5.623, 8.16, 1.933], [2.729, 8.644, 2.084], [1.685, 0.858, 2.005]], "Zr": [[7.021, 3.811, 5.461], [3.251, 8.047, 5.493], [3.129, 3.78, 7.534], [0.226, 0.694, 5.032], [10.046, 10.378, 0.219], [0.897, 3.683, 0.971], [0.057, 3.612, 8.927], [4.505, 1.268, 3.746]]}}, "run_times": ["tight r²SCAN relaxation in our DFT code, 5 runs (100 atoms): 33 to 176 s each on 16 vCPUs (AMD EPYC, Intel Xeon).", "r²SCAN relaxations in our DFT code at a strain of each sign, 25 runs (100 atoms): 83 to 262 s each on 16 vCPUs (AMD EPYC, Intel Xeon)."]}